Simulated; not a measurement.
{"formula": "LaNi2P2", "space_group": "I4/mmm", "property": "Raman spectrum", "method": {"name": "harmonic modes at Γ, from force constants by perturbation theory in r²SCAN", "program": "The DFT code, with our own scripts for the modes and their symmetries", "known_error": "In our tests on 8 metals, half of 23 measured Raman lines were met within 2.1%, but three were 13 to 15% off."}, "notes": ["Only a few kinds of bond are examined in naming a mode's motion, so it may also stretch others.", "The lines' areas aren't calculated.", "The k-points can move a metal's low modes far: in our tests a denser mesh raised one by half in one metal, and made a large imaginary one real in another."], "caution": "Some of these results are doubtful; see the notes after them.", "structure": {"cell": {"a": 3.902, "c": 10.529}, "sites": [["La", "2a", 0, 0, 0], ["Ni", "4d", 0, 0.5, 0.25], ["P", "4e", 0, 0, 0.3559]], "relaxed_in": "r²SCAN", "starting_structure": "a measured one from the Crystallography Open Database"}, "values": {"lines_allowed_by_symmetry": 4, "strongest_line_cm-1": null, "strongest_line_percent_of_area": null, "strongest_line_efficiency_1e-9_per_cm_per_sr": null, "total_efficiency_1e-9_per_cm_per_sr": null, "lines": [{"frequency_cm-1": 97, "symmetry": "Eg", "kinetic_energy_and_motion": "Ni 75%, P 25%"}, {"frequency_cm-1": 170, "symmetry": "B1g", "kinetic_energy_and_motion": "Ni 100%"}, {"frequency_cm-1": 295, "symmetry": "A1g", "kinetic_energy_and_motion": "P 100%"}, {"frequency_cm-1": 326, "symmetry": "Eg", "kinetic_energy_and_motion": "P 75%, Ni 25%; stretches Ni–P"}], "optical_modes_by_where_symmetry_allows_them": {"Raman": "A1g + B1g + 2Eg", "infrared": "2A2u + 2Eu"}}, "ground_state": {"method": "r²SCAN", "program": "dft", "energy_above_hull_meV_per_atom": 14, "magnetic_order": "none"}, "notes_on_the_results": {"notes": ["In r²SCAN the crystal has no gap, so any laser would be in resonance.", "A separate calculation of its harmonic spectrum, by frozen waves, found no imaginary mode at its own wavevectors.", "The remaining notes are on the crystal's structure and ground state.", "Its cell's c ends 9% longer than in the measured structure from which it began, which is beyond the usual error."]}, "run_times": {"this_property": ["r²SCAN DFPT Γ-point phonons with their ground state (5 atoms, 1,125 k-points): 2.4 min on 16 vCPUs (AMD EPYC)."]}}